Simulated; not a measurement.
{"formula": "TbGa3(BO3)4", "space_group": "R32", "property": "electric field gradients and quadrupole couplings", "method": {"name": "r²SCAN", "program": "our DFT code", "known_error": "In our tests on 74 crystals, 83 quadrupole couplings of various elements lay typically 10% from the measured ones, and within 25% four times in five, though small ones can be far off."}, "notes": ["The gradients are for atoms at rest. Vzz is the tensor's principal value of largest size. A coupling is the size of eQVzz/h, for the isotope's tabulated quadrupole moment Q (Stone, IAEA, INDC(NDS)-0833, 2021). A site's number counts its element's sites in the structure's order.", "Any hyperfine field from the 4f moments of Tb is left out.", "The remaining notes are on the crystal's structure and ground state.", "Tb is calculated as trivalent, with its 4f electrons held in the core, so their moment and levels are left out. Its PAW file is pslibrary's, regenerated with an added f projector that was set by agreement with VASP.", "Tb's filled 4f level can really lie above the anions' bands, and narrow the gap greatly.", "The gap in r²SCAN is usually too narrow, unless a real 4f level lies inside it."], "caution": "Some of these results are doubtful; see the notes after them.", "structure": {"cell": {"a": 9.455, "c": 7.438}, "sites": [["Tb", "3a", 0, 0, 0], ["Ga", "9d", 0.5511, 0, 0], ["B", "3b", 0, 0, 0.5], ["B", "9e", 0.4464, 0, 0.5], ["O", "9e", 0.5918, 0, 0.5], ["O", "9e", 0.8543, 0, 0.5], ["O", "18f", 0.0272, 0.2126, 0.1837]], "relaxed_in": "r²SCAN", "starting_structure": "a calculated one from the Materials Project"}, "values": {"sites": {"Tb": {"Vzz_1e21_V_per_m2": null}, "Ga": {"Vzz_1e21_V_per_m2": -1.23, "asymmetry": 0.07, "Vzz_axis": "at 45° to its shortest bond (to O)", "isotope": "69Ga", "quadrupole_coupling_size_MHz": 5.1, "highest_NQR_line_MHz": 2.55}, "B1": {"Vzz_1e21_V_per_m2": 2.87, "asymmetry": 0.0, "isotope": "11B", "quadrupole_coupling_size_MHz": 2.82, "highest_NQR_line_MHz": 1.41}, "B2": {"Vzz_1e21_V_per_m2": 2.79, "asymmetry": 0.06, "isotope": "11B", "quadrupole_coupling_size_MHz": 2.74, "highest_NQR_line_MHz": 1.37}, "O1": {"Vzz_1e21_V_per_m2": -7.01, "asymmetry": 0.57, "isotope": "17O", "quadrupole_coupling_size_MHz": 4.34, "highest_NQR_line_MHz": 1.23}, "O2": {"Vzz_1e21_V_per_m2": -9.36, "asymmetry": 0.37, "isotope": "17O", "quadrupole_coupling_size_MHz": 5.79, "highest_NQR_line_MHz": 1.69}, "O3": {"Vzz_1e21_V_per_m2": -7.08, "asymmetry": 0.87, "isotope": "17O", "quadrupole_coupling_size_MHz": 4.38, "highest_NQR_line_MHz": 1.18}}}, "ground_state": {"method": "r²SCAN", "program": "our DFT code", "energy_above_hull_meV_per_atom": 7, "magnetic_order_without_4f_moments": "none"}, "notes_on_the_results": {"notes": ["In 10²¹ V/m², Vzz comes out as −10.1 (asymmetry 0.00) at Tb. That isn't given as a value, since the 4f electrons are frozen as a round shell, which leaves out their own gradient.", "Among the atoms of Ga, Vzz lies along 3 different directions.", "By Löwdin's projections, Ga's p orbital along the axis of Vzz holds 0.43 electrons, and the two across it 0.40 each on average. These counts move charge from anions to cations, so they compare only between sites with like neighbours, and to about 0.03 electron. In our tests an imbalance of under 0.2 electron followed the gradient poorly.", "Where the asymmetry is near 1, Vzz's sign and axis say little."]}, "run_times": {"this_property": ["Our DFT code, r²SCAN single point with electric field gradients (20 atoms, 208 k-points): 12 s on 4 vCPUs (AMD EPYC).", "Our DFT code, r²SCAN single point (20 atoms, 208 k-points): 18 s on 4 vCPUs (AMD EPYC).", "Together these used 2.0 vCPU-minutes."]}}